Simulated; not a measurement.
{"formula": "YTc2", "space_group": "P6_3/mmc", "property": "electric field gradients and quadrupole couplings", "method": {"name": "r²SCAN", "program": "dft", "known_error": "In our tests on 74 crystals, 83 quadrupole couplings of various elements lay typically 10% from the measured ones, and within 25% four times in five, though small ones can be far off."}, "notes": ["The gradients are for atoms at rest. Vzz is the tensor's principal value of largest size. A coupling is the size of eQVzz/h, for the isotope's tabulated quadrupole moment Q (Stone, IAEA, INDC(NDS)-0833, 2021). A site's number counts its element's sites in the structure's order."], "caution": "Some of these results are doubtful; see the notes after them.", "values": {"sites": {"Y": {"Vzz_1e21_V_per_m2": 0.51, "asymmetry": 0.0}, "Tc1": {"Vzz_1e21_V_per_m2": -7.55, "asymmetry": 0.0, "Vzz_axis": "along c", "isotope": "99Tc", "quadrupole_coupling_size_MHz": 23.6, "highest_NQR_line_MHz": 3.93}, "Tc2": {"Vzz_1e21_V_per_m2": -2.92, "asymmetry": 0.61, "Vzz_axis": "at right angles to c", "isotope": "99Tc", "quadrupole_coupling_size_MHz": 9.1, "highest_NQR_line_MHz": 1.47}}}, "structure": {"cell": {"a": 5.36, "c": 8.843}, "sites": [["Y", "4f", "1/3", "2/3", 0.0625], ["Tc", "2a", 0, 0, 0], ["Tc", "6h", 0.829, 0.658, 0.25]], "relaxed_in": "r²SCAN", "starting_structure": "a calculated one from the Materials Project"}, "ground_state": {"method": "r²SCAN", "program": "dft", "energy_above_hull_meV_per_atom": 0, "magnetic_order": "none"}, "notes_on_the_results": {"notes": ["At Tc2, a coarser mesh of k-points changes the gradient by 7%.", "By Löwdin's projections, Tc1's d orbitals hold 6.14 electrons, and dxy + dx²−y² − (dxz + dyz)/2 − dz² is +0.17, with z along the axis of Vzz; Tc2's d orbitals hold 6.13 electrons, and dxy + dx²−y² − (dxz + dyz)/2 − dz² is +0.17, with z along the axis of Vzz. These counts move charge from anions to cations, so they compare only between sites with like neighbours, and to about 0.03 electron. A positive imbalance makes Vzz more positive, but uneven p orbitals, which aren't counted, often outweigh it.", "At Y, a coarser mesh of k-points may change the gradient by up to a quarter, or by 0.04 × 10²¹ V/m² where it is small."]}, "run_times": {"this_property": ["r²SCAN single point with electric field gradients (12 atoms, 1,152 k-points): 11 s on 16 vCPUs (AMD EPYC).", "r²SCAN single point with electric field gradients (12 atoms, 486 k-points): 17 s on 4 vCPUs (AMD EPYC).", "r²SCAN single point (12 atoms, 486 k-points): 29 s on 4 vCPUs (AMD EPYC).", "Together these used 6.0 vCPU-minutes."]}}